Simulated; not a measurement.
{"formula": "CaGeO3", "space_group": "Pnma", "property": "relaxed structure and ground state", "method": {"name": "r²SCAN+D3", "program": "dft", "in_general": "The crystal is relaxed with density functional theory in a plane-wave PAW code, using r²SCAN+D3, with spin. That is r²SCAN, a meta-GGA functional, with the D3(BJ) correction for dispersion forces. DFT starts from a learned potential's guess (PET-MAD or PET-OMat) where that lies near the starting structure, and from the starting structure too where the guess goes far. A few collinear magnetic orders are tried wherever a moment survives, and the relaxation keeps the starting symmetry unless such an order lowers it. All this is at 0 K, for perfectly ordered crystals, without zero-point energy, spin–orbit coupling or a Hubbard U. D3 adds an attraction between pairs of atoms, whose strength goes by their elements and their numbers of neighbours. It is used with Becke–Johnson damping and without its three-body term. D4 has one, but its pair terms differ too, since they depend on charges and have other fitted numbers. In the binding between layers, chains or molecules, that difference outweighed the triples in about half of 38 crystals that we compared. For some elements the pairs' strength can change abruptly with the number of neighbours, which put steps of up to 75 meV per atom in the energies of their measured crystals as we scaled the cells. Such steps turned up with Cr, Mn, Fe, Co, Ni, Ge, Mo, Tc, Ru, Pd, In, Sn, W, Re, Tl and Pb, though seldom with some of them."}, "notes": ["The dispersion term of r²SCAN+D3 can change abruptly with an atom's number of neighbours. As we scaled measured crystals' cells, this put steps of up to 5 meV per atom in the energies of some with Ge. We didn't check this crystal or its elements' references for such a step. One could make its cell and energy wrong."], "values": {"volume_Å3_per_atom": 10.26, "density_g_per_cm3": 5.2, "formation_energy_eV_per_atom": -2.54, "band_gap_eV": 2.99, "least_direct_gap_eV": 3.06, "magnetic_order": "none"}, "structure": {"cell": {"a": 5.267, "b": 7.426, "c": 5.245}, "sites": [["Ca", "4c", 0.0345, 0.25, 0.4931], ["Ge", "4a", 0, 0, 0], ["O", "4c", 0.4887, 0.25, 0.5676], ["O", "8d", 0.2145, 0.5351, 0.7137]], "relaxed_in": "r²SCAN+D3", "starting_structure": "a calculated one from the Materials Project", "before_relaxation": {"space_group": "Pnma", "cell": {"a": 5.374, "b": 7.553, "c": 5.332}, "sites": [["Ca", "4c", 0.0399, 0.25, 0.4917], ["Ge", "4a", 0, 0, 0], ["O", "4c", 0.484, 0.25, 0.5737], ["O", "8d", 0.2121, 0.5384, 0.7104]]}}, "notes_on_the_results": {"notes": ["Relaxed CaGeO₃: space group Pnma, 20 atoms in the primitive cell, 10.26 Å³ per atom, 5.20 g/cm³", "Neighbours: Ca has 10 O at 2.32 to 2.95 Å [2 more O at 3.11 Å]. Ge has 6 O (4 at 1.89 and 2 at 1.90 Å) [GeO₆ octahedron]. O1 has 2 Ge at 1.89 Å (158° apart) and 4 Ca (2 at 2.32 to 2.42 and 2 at 2.90 to 2.95 Å). O2 has 2 Ge at 1.89 and 1.90 Å (157° apart) and 3 Ca (1 at 2.33, 1 at 2.54 and 1 at 2.59 Å). The shortest Ca–Ge distance is 3.08 Å, Ca–Ca 3.67 Å and Ge–Ge 3.71 Å.", "Formation energy: −2.540 eV per atom, from fcc Ca (space group Fm-3m), Ge (space group Fd-3m) and O₂ molecules.", "Magnetism: no moments survive from a start with parallel spins.", "Band gap (r²SCAN+D3): 2.99 eV, indirect, from the zone-boundary point k = (0.5, 0, 0.5) to Γ. The least direct gap is 3.06 eV, at Γ. Here k is in the reciprocal axes of the conventional cell."]}, "run_times": {"this_calculation": ["r²SCAN+D3 single point, 2 runs (20 atoms): 12 s (54 k-points, spin-polarised) and 13 s (200 k-points) on 4 vCPUs (AMD EPYC).", "r²SCAN+D3 relaxation (20 atoms, 54 k-points, 5 steps): 8 s on 16 vCPUs (AMD EPYC).", "r²SCAN+D3 single point with band energies (20 atoms, 54 k-points, bands at 81 k-points): 6 s on 16 vCPUs (AMD EPYC).", "r²SCAN+D3 single point with band energies (20 atoms, 54 k-points, bands at 16 k-points): 7 s on 4 vCPUs (AMD EPYC).", "s-dftd3, D3 dispersion energies at several volumes (20 atoms): 1 s on 4 vCPUs (Intel Xeon).", "Together these used 5.9 vCPU-minutes."]}}